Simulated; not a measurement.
{"formula": "Tl2CeP2S7", "space_group": "P2_1/c", "property": "relaxed structure and ground state", "method": {"name": "rev-vdW-DF2", "program": "VASP 6.6.1", "in_general": "The crystal is relaxed with density functional theory in VASP, a plane-wave PAW code, using rev-vdW-DF2, a nonlocal van der Waals functional, with spin. DFT starts from a learned potential's guess (PET-MAD or PET-OMat) where that lies near the starting structure, and from the starting structure too where the guess goes far. A few collinear magnetic orders are tried wherever a moment survives, and the relaxation keeps the starting symmetry unless such an order lowers it. All this is at 0 K, for perfectly ordered crystals, without zero-point energy, spin–orbit coupling or a Hubbard U. VASP gives the energies, forces and stresses, and our own optimiser moves the atoms and the cell, with the stress corrected for the finite cutoff.", "caveats": ["Spin–orbit coupling, which is left out, may narrow or close this gap. In our tests on 202 insulators with thallium, pooled over methods from PBE and r²SCAN to hybrids and G₀W₀, it took 0.15 eV off the gap in the median, and up to 1.0.", "A partly filled f shell can have several states, which VASP didn't search, so this one may not be the lowest. We haven't tested this functional against measurements on such crystals."]}, "notes": ["Ce's 4f electrons are in the valence. Functionals often place such levels poorly, and we haven't tested rev-vdW-DF2 on them.", "A partly filled f shell can have several states, which VASP didn't search, so this one may not be the lowest. We haven't tested this functional against measurements on such crystals."], "caution": "Some of these results are doubtful; see the notes after them.", "structure": {"cell": {"a": 9.23, "b": 6.722, "c": 20.47, "beta": 108}, "sites": [["Tl", "4e", 0.1776, 0.0111, 0.3134], ["Tl", "4e", 0.2461, 0.5163, 0.4912], ["Ce", "4e", 0.3379, 0.0269, 0.6512], ["P", "4e", 0.0342, 0.0084, 0.4529], ["P", "4e", 0.4319, 0.5118, 0.3339], ["S", "4e", 0.0499, 0.2442, 0.6016], ["S", "4e", 0.0749, 0.7507, 0.1001], ["S", "4e", 0.2172, 0.0015, 0.7651], ["S", "4e", 0.2643, 0.025, 0.4895], ["S", "4e", 0.4107, 0.0633, 0.2184], ["S", "4e", 0.4492, 0.7475, 0.3998], ["S", "4e", 0.4776, 0.2398, 0.894]], "relaxed_in": "rev-vdW-DF2", "starting_structure": "a measured one from the Crystallography Open Database", "before_relaxation": {"space_group": "P2_1/c", "cell": {"a": 9.27, "b": 6.675, "c": 20.486, "beta": 108.41}, "sites": [["Tl", "4e", 0.1752, 0.008, 0.313], ["Tl", "4e", 0.2458, 0.5123, 0.4899], ["Ce", "4e", 0.3383, 0.0226, 0.6518], ["P", "4e", 0.0329, 0.0063, 0.4533], ["P", "4e", 0.4324, 0.5118, 0.3349], ["S", "4e", 0.0519, 0.2447, 0.6005], ["S", "4e", 0.0733, 0.7485, 0.0998], ["S", "4e", 0.2194, 0.0004, 0.7659], ["S", "4e", 0.2609, 0.0204, 0.4885], ["S", "4e", 0.4106, 0.0529, 0.2159], ["S", "4e", 0.4497, 0.7477, 0.3991], ["S", "4e", 0.4736, 0.238, 0.8943]]}}, "values": {"volume_Å3_per_atom": 25.16, "density_g_per_cm3": 4.59, "formation_energy_eV_per_atom": -0.771, "band_gap_eV": 0.14, "least_direct_gap_eV": 0.17, "magnetic_order": "ferromagnetic", "net_spin_moment_μB_per_formula_unit": 1.0, "largest_atomic_spin_moment_μB": 0.95}, "measured": ["Measured at 175 K: a = 9.270 Å, b = 6.675 Å, c = 20.486 Å and β = 108.41° (McGuire et al., Chemistry of Materials, 2005; COD 4000520). The relaxed volume is 0.4% larger. In the measured cell, the relaxed fractional coordinates put every atom within 0.09 Å of its measured place."], "notes_on_the_results": {"notes": ["Relaxed Tl₂CeP₂S₇: space group P2_1/c, 48 atoms in the primitive cell, 25.16 Å³ per atom, 4.59 g/cm³", "Neighbours: Tl1 has 9 S at 3.13 to 3.70 Å [2 more S at 4.44 to 4.52 Å]. Tl2 has 10 S at 3.23 to 3.78 Å [2 more S at 4.46 to 4.55 Å]. Ce has 8 S at 2.88 to 3.17 Å. P1 has 3 S (1 at 2.02, 1 at 2.04 and 1 at 2.05 Å) and 1 P at 2.21 Å. P2 has 4 S (2 at 2.05, 1 at 2.06 and 1 at 2.08 Å). S1, S2, S3, S4 and S6 have 1 P at 2.02 to 2.05 Å, 1 Ce at 2.88 to 3.17 Å and 3 Tl at 3.13 to 3.78 Å. S5 has 1 P at 2.08 Å, 2 Ce at 3.01 and 3.06 Å and 1 Tl at 3.34 Å. S7 has 1 P at 2.06 Å, 1 Ce at 2.91 Å and 3 Tl (1 at 3.22, 1 at 3.25 and 1 at 3.76 Å). The shortest Ce–P distance is 3.44 Å and Tl–P 3.50 Å.", "Formation energy: −0.771 eV per atom, from hcp Tl (space group P6_3/mmc), fcc Ce (space group Fm-3m), black P (space group Cmce; measured enthalpies usually start from red P or else from white P, which lies higher) and orthorhombic S₈ (space group Fddd).", "Magnetism: undecided, since a doubled cell would be over our limit of 80 atoms, and so no order that alternates from cell to cell was tried. The results here are for the lowest order that was found without doubling the cell, which is ferromagnetic, with a net moment of 1.00 μB per formula unit (μ₀M = 0.039 T). There too, the lowest states are too close to rank with confidence. The moments within atomic spheres, whose radii are about 0.4 of each atom's shortest bond and so grow with it, are Ce 0.95 μB.", "This is the lowest state found from five collinear starts. On the structure relaxed from parallel spins, rougher runs with fewer k-points give the states these energies in meV per Ce, by the share of Ce–Ce pairs that are opposed: parallel, 0; none at 5.40 Å and all at 7.31 Å, +0.1; all at 5.40 Å and none at 7.31 Å, +0.6; all at 5.40 Å and all at 7.31 Å, +0.7. With each relaxed and with the full k-points, the best other state lies 0.2 meV per Ce higher. The list leaves out the state without moments, which lies at +247.", "Band gap (rev-vdW-DF2): 0.14 eV, indirect, from a point near k = (0.02, 0.35, −0.08) to the zone-boundary point k = (0.5, 0, 0). Both edges belong to the majority spin. The least direct gap within one spin is 0.17 eV, at the zone-boundary point k = (0.5, 0, 0). Spin–orbit coupling, which is left out, may narrow or close this gap. In our tests on 202 insulators with thallium, pooled over methods from PBE and r²SCAN to hybrids and G₀W₀, it took 0.15 eV off the gap in the median, and up to 1.0. Here k is in the reciprocal axes of the conventional cell."]}, "run_times": {"this_calculation": ["The learned potential PET-MAD, first guess at the structure, which DFT may not use (48 atoms): 18 s on 4 vCPUs (AMD EPYC).", "VASP, rev-vdW-DF2 single point, 7 runs (48 atoms): from 6.0 min (8 k-points, light settings) to 55 min (32 k-points, spin-polarised) on 32 vCPUs, summing to 2.1 h.", "The learned potential PET-OMat, finite-difference Hessian to precondition DFT's relaxation, 3 runs (48 atoms): 17 to 19 s each on 4 vCPUs, summing to 55 s.", "VASP, rev-vdW-DF2 relaxation, 3 runs (48 atoms, spin-polarised): from 90 min to 2.2 h (both of those: 24 k-points, 3 steps) on 32 vCPUs (AMD EPYC), summing to 5.9 h.", "VASP, rev-vdW-DF2 single point with band energies (48 atoms, 24 k-points, bands at 77 k-points, spin-polarised): 1.7 h on 32 vCPUs (AMD EPYC).", "Together these used 310 vCPU-hours."]}}